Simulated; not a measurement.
{"material": "amorphous SiO₂/largely crystalline HfO₂ with an oxide layer of 75% Li and 25% Mo", "family": "dipole layers between amorphous silica and largely crystalline hafnia", "design": {"dopant": "Mo", "codopant": "Li", "share": 75}, "added_cations_1e14_per_cm2": {"Li": 5.44, "Mo": 1.81}, "method": "Learned potentials made this structure. NEP89 quenched the two films, and PET-MAD relaxed them, and then, with every mass set to 25 u, melted the middle of the stack at 5000 K, held it at 3200 K for 4.5 ps, cooled it to 1400 K in 9 ps and then to 100 K, and relaxed it. r²SCAN at 500 eV (PAW, Γ point, dipole correction) then relaxed it for up to 12 steps, towards 0.12 eV/Å. Atoms tagged 0 stayed where the potentials put them, and those tagged 2 moved as one body. The undoped stacks' and crystalline oxides' values were calculated beforehand in the DFT code, with the same PAW files. A threshold shift is the vacuum step of a blank, which is the same stack with a layer of HfO₂, less this stack's.", "check_against_measurements": "This method missed its check: for six elements, differences between mean shifts were 0.32 V off, where 0.25 was allowed and predicting no change gives 0.44. That supports a large change's direction, and not its size. The other quantities are unchecked. No measured shift was compared for Li. No measured shift was compared for Mo.", "limits": "There is no silicon channel, gate metal or fixed charge, and the layer was put at the interface by hand. The potentials have no explicit long-range electrostatics. PET-MAD's energies favour large dipoles more than r²SCAN's do, so it probably exaggerates differences between layers. The slab's free faces can set its gap. The melt's height is fixed by an assumed volume for each oxide, which the added thickness mostly repeats.", "note": "This is one small glass. Its step scatters from glass to glass by 0.6 to 1.2 V, depending on the layer, so only the mean of many is a prediction. A state's shares are as the DFT code divides it among the atoms, and another division would give other shares.", "zero_of_the_shifts": "The blank only adds HfO₂ to HfO₂, which should shift nothing, yet its vacuum step lies 0.26 ± 0.05 V from that of the stack with no layer, for an unknown cause. So the zero of these shifts is unsure by about that much, and those from the blank were mostly more negative than the measured ones.", "threshold_shift_of_all_cells_V": {"mean": -0.818, "standard_error": 0.082, "cells": 128, "mean_from_the_stack_with_no_layer": -0.553}, "r2SCAN": {"vacuum_step_hafnia_less_silica_eV": 0.177, "slab_gap_eV": 2.216, "highest_filled_state_shares": {"O": 0.93, "Si": 0.0, "Hf": 0.04, "Li": 0.03, "Mo": 0.0}, "lowest_empty_state_shares": {"O": 0.4, "Si": 0.0, "Hf": 0.02, "Li": 0.01, "Mo": 0.57}, "threshold_shift_V": -1.443, "largest_force_left_eV_per_angstrom": 0.09, "dopants": {"Li": {"effective_coordination_number": 3.27, "oxygen_bond_angstrom": 1.97, "share_of_its_oxygens_on_Si": 0.14, "share_of_its_oxygens_on_Hf": 0.76}, "Mo": {"effective_coordination_number": 3.85, "oxygen_bond_angstrom": 1.776, "share_of_its_oxygens_on_Si": 0.0, "share_of_its_oxygens_on_Hf": 0.43}}, "Si_O_Si_bridges": 47, "oxygens_on_one_Si": 2, "O_O_bonds": 0}, "structure_from_the_learned_potentials": {"cell_angstrom": [10.5, 10.5, 28.0], "elements": "O O Si O O O O O O Si Si O Si Si Si O O O Si O O O Si O O O Si Si O O Si O O O Si O Si O O Si O O O O O Si O Si O Si Si O O Si Si Si O O O O O Si O O O O Si Si O O O O Hf O O Hf Hf O O Hf O O O Hf O O O O O O O O O Hf O O O Hf Hf O O Hf O Hf O O Hf O Hf O Hf O O O Hf O Hf Hf O O O O O Hf Hf O Hf Hf Hf Hf O O O O O O Hf O O O O Hf O O O O Li O Li O O Li Mo O Li O Li O Li O Mo", "tags": "01111011100000101111101111100001011011100010001001100011011011101101010121122121111122211211222211222111122221212111122222112112111111221122222211111111111111111", "positions_angstrom": [[4.499, 5.243, 7.952], [1.733, 2.266, 9.726], [5.681, 4.385, 11.982], [7.171, 8.023, 12.752], [2.638, 7.391, 10.776], [5.368, 9.921, 7.782], [6.752, 5.329, 12.737], [9.257, 0.476, 9.545], [0.231, 6.308, 10.074], [0.792, 3.009, 8.602], [7.914, 2.068, 6.328], [8.447, 5.785, 8.461], [2.76, 0.124, 5.588], [0.438, 2.083, 5.818], [9.178, 6.653, 9.652], [2.792, 8.955, 5.174], [1.595, 5.415, 12.108], [9.318, 8.258, 9.28], [1.246, 6.775, 11.26], [8.328, 6.462, 11.007], [9.517, 9.71, 11.651], [0.823, 3.657, 5.433], [3.992, 8.169, 10.457], [5.874, 1.163, 9.797], [7.263, 9.24, 10.394], [7.878, 2.243, 10.923], [1.464, 1.753, 11.255], [3.788, 9.513, 7.975], [1.086, 4.467, 7.884], [6.609, 2.054, 5.323], [2.963, 7.455, 6.005], [4.859, 6.998, 9.754], [4.731, 3.863, 5.698], [5.731, 2.752, 12.118], [4.568, 5.416, 9.532], [4.02, 1.155, 5.169], [2.812, 4.413, 11.718], [0.735, 7.997, 12.174], [4.895, 8.715, 11.676], [8.201, 5.135, 7.004], [9.337, 1.757, 5.575], [6.716, 5.608, 6.435], [10.363, 1.974, 11.586], [8.079, 3.522, 7.032], [2.84, 0.066, 7.207], [6.01, 0.874, 8.197], [5.744, 4.666, 10.372], [5.057, 2.26, 5.855], [9.622, 5.495, 6.234], [9.298, 1.924, 10.309], [6.455, 1.562, 11.272], [3.342, 8.028, 7.482], [1.396, 0.926, 5.127], [5.08, 5.308, 6.423], [0.491, 9.581, 12.336], [7.892, 6.532, 12.578], [7.493, 1.018, 7.518], [1.576, 0.155, 11.618], [4.167, 4.724, 12.577], [1.676, 6.366, 6.022], [3.201, 4.731, 10.165], [6.451, 9.148, 11.82], [9.826, 3.085, 9.32], [4.261, 6.503, 5.624], [3.588, 9.463, 9.574], [9.067, 6.307, 13.639], [0.707, 5.04, 6.371], [8.846, 9.524, 10.172], [0.707, 1.94, 7.4], [2.361, 2.852, 12.106], [5.08, 1.998, 7.468], [2.636, 9.351, 16.443], [8.917, 4.751, 21.334], [1.826, 10.349, 19.207], [5.326, 10.221, 19.292], [3.666, 2.164, 22.439], [7.166, 2.165, 22.441], [5.824, 1.122, 14.95], [5.414, 6.113, 22.814], [0.042, 0.805, 18.628], [1.846, 5.065, 19.204], [8.916, 10.05, 19.194], [9.058, 4.9, 19.165], [8.719, 8.723, 17.49], [0.162, 8.887, 21.058], [8.918, 3.308, 22.863], [3.665, 8.886, 21.055], [4.896, 9.105, 15.156], [8.162, 1.954, 16.366], [3.669, 6.165, 20.855], [0.29, 5.175, 17.186], [0.589, 2.475, 17.527], [7.16, 8.885, 21.056], [8.91, 9.999, 21.341], [7.163, 6.166, 20.855], [8.911, 0.865, 22.813], [5.939, 2.243, 18.17], [0.342, 6.445, 18.786], [5.413, 10.003, 21.344], [7.17, 3.636, 21.047], [1.914, 3.306, 22.857], [9.186, 3.619, 17.485], [5.407, 5.212, 19.078], [0.939, 8.881, 15.568], [9.057, 4.287, 15.537], [0.166, 6.167, 20.854], [5.418, 4.753, 21.332], [5.414, 0.868, 22.82], [0.162, 7.41, 22.444], [9.034, 7.41, 18.972], [3.664, 7.411, 22.444], [6.193, 3.843, 15.209], [8.909, 8.554, 22.868], [7.297, 7.197, 17.071], [10.482, 5.71, 15.123], [1.981, 7.631, 18.606], [7.338, 6.039, 18.686], [0.164, 2.163, 22.438], [1.913, 6.111, 22.81], [3.668, 3.635, 21.045], [1.914, 0.864, 22.811], [0.161, 0.916, 20.854], [10.004, 7.57, 16.304], [7.076, 0.752, 18.684], [7.16, 7.41, 22.445], [10.335, 10.037, 17.011], [2.119, 3.797, 17.031], [1.913, 9.998, 21.339], [5.09, 3.756, 17.263], [3.586, 6.236, 18.714], [4.62, 7.839, 18.192], [8.843, 2.025, 18.754], [1.533, 4.387, 15.044], [7.158, 9.914, 17.195], [3.671, 0.916, 20.856], [1.913, 8.554, 22.866], [3.446, 9.441, 18.359], [7.245, 4.486, 17.439], [7.161, 0.916, 20.857], [0.166, 3.636, 21.043], [5.411, 8.557, 22.873], [1.917, 4.75, 21.332], [8.914, 6.113, 22.812], [5.416, 3.31, 22.858], [0.346, 9.98, 13.894], [3.57, 5.445, 16.881], [4.201, 1.748, 19.153], [3.672, 2.983, 15.931], [2.904, 5.94, 15.101], [3.008, 0.657, 14.34], [3.51, 3.291, 18.392], [7.46, 5.369, 15.689], [7.158, 2.351, 14.987], [4.111, 0.558, 17.248], [2.796, 2.87, 14.317], [6.463, 0.239, 12.234], [9.785, 1.292, 13.492], [1.49, 7.15, 14.8], [5.898, 8.4, 16.775], [8.163, 2.175, 13.591], [4.221, 0.162, 15.479]]}, "structure_after_r2SCAN": {"cell_angstrom": [10.5, 10.5, 28.0], "elements": "O O Si O O O O O O Si Si O Si Si Si O O O Si O O O Si O O O Si Si O O Si O O O Si O Si O O Si O O O O O Si O Si O Si Si O O Si Si Si O O O O O Si O O O O Si Si O O O O Hf O O Hf Hf O O Hf O O O Hf O O O O O O O O O Hf O O O Hf Hf O O Hf O Hf O O Hf O Hf O Hf O O O Hf O Hf Hf O O O O O Hf Hf O Hf Hf Hf Hf O O O O O O Hf O O O O Hf O O O O Li O Li O O Li Mo O Li O Li O Li O Mo", "tags": "01111011100000101111101111100001011011100010001001100011011011101101010121122121111122211211222211222111122221212111122222112112111111221122222211111111111111111", "positions_angstrom": [[4.499, 5.243, 7.952], [1.687, 2.252, 9.746], [5.586, 4.421, 11.95], [7.062, 8.074, 12.724], [2.531, 7.471, 10.792], [5.368, 9.921, 7.782], [6.648, 5.369, 12.699], [9.184, 0.514, 9.534], [0.142, 6.369, 10.132], [0.792, 3.009, 8.602], [7.914, 2.068, 6.328], [8.447, 5.785, 8.461], [2.76, 0.124, 5.588], [0.438, 2.083, 5.818], [9.109, 6.7, 9.654], [2.792, 8.955, 5.174], [1.535, 5.484, 12.135], [9.241, 8.296, 9.246], [1.156, 6.846, 11.316], [8.185, 6.523, 10.953], [9.411, 9.723, 11.627], [0.823, 3.657, 5.433], [3.898, 8.213, 10.477], [5.843, 1.177, 9.784], [7.177, 9.274, 10.356], [7.814, 2.318, 10.884], [1.376, 1.784, 11.291], [3.788, 9.513, 7.975], [1.086, 4.467, 7.884], [6.609, 2.054, 5.323], [2.963, 7.455, 6.005], [4.746, 7.03, 9.766], [4.731, 3.863, 5.698], [5.616, 2.79, 12.056], [4.484, 5.447, 9.53], [4.02, 1.155, 5.169], [2.723, 4.467, 11.708], [0.654, 8.06, 12.239], [4.813, 8.792, 11.665], [8.201, 5.135, 7.004], [9.337, 1.757, 5.575], [6.716, 5.608, 6.435], [10.27, 2.016, 11.579], [8.079, 3.522, 7.032], [2.84, 0.066, 7.207], [6.01, 0.874, 8.197], [5.667, 4.699, 10.342], [5.057, 2.26, 5.855], [9.622, 5.495, 6.234], [9.238, 1.969, 10.287], [6.406, 1.615, 11.259], [3.342, 8.028, 7.482], [1.396, 0.926, 5.127], [5.08, 5.308, 6.423], [0.355, 9.637, 12.382], [7.76, 6.584, 12.525], [7.493, 1.018, 7.518], [1.465, 0.191, 11.674], [4.088, 4.789, 12.528], [1.676, 6.366, 6.022], [3.102, 4.773, 10.141], [6.374, 9.209, 11.79], [9.81, 3.102, 9.287], [4.261, 6.503, 5.624], [3.533, 9.493, 9.557], [8.951, 6.383, 13.55], [0.707, 5.04, 6.371], [8.764, 9.558, 10.145], [0.707, 1.94, 7.4], [2.244, 2.925, 12.105], [5.08, 1.998, 7.468], [2.204, 9.563, 16.425], [8.426, 4.917, 21.334], [1.348, 10.496, 19.193], [4.837, 10.386, 19.284], [3.174, 2.33, 22.439], [6.674, 2.331, 22.441], [5.464, 1.31, 14.91], [4.923, 6.279, 22.814], [-0.435, 0.924, 18.639], [1.38, 5.216, 19.202], [8.429, 10.187, 19.186], [8.582, 5.054, 19.166], [8.243, 8.85, 17.489], [-0.33, 9.053, 21.058], [8.427, 3.474, 22.863], [3.174, 9.052, 21.055], [4.464, 9.321, 15.114], [7.752, 2.079, 16.375], [3.178, 6.331, 20.856], [-0.155, 5.245, 17.225], [0.122, 2.58, 17.556], [6.668, 9.051, 21.056], [8.419, 10.165, 21.341], [6.672, 6.332, 20.856], [8.42, 1.031, 22.814], [5.5, 2.386, 18.167], [-0.148, 6.585, 18.781], [4.922, 10.169, 21.344], [6.679, 3.802, 21.048], [1.423, 3.472, 22.857], [8.713, 3.744, 17.52], [4.922, 5.374, 19.083], [0.523, 8.962, 15.644], [8.585, 4.435, 15.555], [-0.326, 6.333, 20.854], [4.927, 4.919, 21.332], [4.923, 1.034, 22.82], [-0.329, 7.576, 22.444], [8.54, 7.557, 18.982], [3.173, 7.577, 22.444], [5.81, 3.997, 15.187], [8.418, 8.72, 22.868], [6.824, 7.318, 17.052], [10.098, 5.791, 15.186], [1.479, 7.781, 18.563], [6.851, 6.182, 18.691], [-0.328, 2.329, 22.438], [1.422, 6.277, 22.81], [3.176, 3.801, 21.046], [1.422, 1.03, 22.811], [-0.33, 1.082, 20.854], [9.57, 7.644, 16.372], [6.603, 0.882, 18.688], [6.669, 7.576, 22.445], [9.863, 10.148, 17.009], [1.659, 3.899, 17.112], [1.422, 10.164, 21.339], [4.631, 3.883, 17.267], [3.109, 6.413, 18.721], [4.138, 8.007, 18.159], [8.369, 2.165, 18.772], [1.104, 4.448, 15.081], [6.684, 10.048, 17.189], [3.18, 1.082, 20.857], [1.422, 8.72, 22.867], [2.989, 9.62, 18.347], [6.775, 4.626, 17.462], [6.67, 1.082, 20.857], [-0.326, 3.802, 21.044], [4.919, 8.723, 22.873], [1.426, 4.916, 21.332], [8.423, 6.279, 22.812], [4.925, 3.476, 22.859], [0.08, 10.05, 13.916], [3.1, 5.556, 16.92], [3.775, 1.878, 19.172], [3.256, 3.11, 15.953], [2.474, 5.979, 15.148], [2.629, 0.91, 14.318], [3.06, 3.39, 18.416], [6.997, 5.519, 15.763], [6.814, 2.529, 14.97], [3.705, 0.715, 17.228], [2.302, 2.945, 14.408], [6.434, 0.291, 12.216], [9.459, 1.322, 13.549], [1.113, 7.232, 14.919], [5.428, 8.555, 16.754], [7.876, 2.317, 13.603], [3.829, 0.386, 15.459]]}, "run_times": ["melt and quench of 2 cells with the learned potential PET-MAD, 64 runs (161 atoms): 2,026 to 5,312 s each on 4 vCPUs (AMD EPYC, Intel Xeon).", "r²SCAN relaxation, 128 runs (161 atoms): 101 to 1,311 s each on 16 vCPUs (AMD EPYC, Intel Xeon).", "HSE06 single point, 4 runs (161 atoms): 416 to 1,036 s each on 16 vCPUs (AMD EPYC, Intel Xeon)."]}